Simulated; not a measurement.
{"formula": "CaAg2Al", "space_group": "Pnma", "property": "relaxed structure and formation energy", "method": {"name": "r²SCAN", "program": "dft", "known_error": "On alloys and other crystals with few anions or none in our tests, it missed measured formation enthalpies by 0.05 eV per atom and volumes by 1.5% on average. Its competing phases and elements may have used any of our builds. Put on one zero, their energies agreed within 0.13 meV per atom in nine of ten, but about one magnetic run in fifty ended in another state."}, "notes": ["A learned potential took the relaxation's first steps, and DFT finished it. No distortion of lower symmetry was looked for, except any that an order of spins or orbitals brings, so the crystal may be unstable against one.", "The hull is built from a list of measured and predicted phases of these elements, in the same method. Most of those were relaxed by a learned potential and then loosely by DFT, which in a few left the potential's cell as it was.", "In our tests the cohesive energies of 22 transition metals missed by 0.4 eV per atom on average, and a compound carries its elements' errors in proportion.", "The states at the Fermi level are averaged over about 0.1 eV.", "The formation energy is relative to fcc Ca, fcc Ag and fcc Al."], "values": {"formation_energy_eV_per_atom": -0.29, "energy_above_hull_meV_per_atom": 6, "cohesive_energy_eV_per_atom": 3.14, "band_gap_eV": 0.0, "states_at_fermi_level_per_eV_per_atom": 0.32, "unenhanced_sommerfeld_coefficient_mJ_per_K2_per_mol_of_atoms": 0.77, "density_g_per_cm3": 5.58, "volume_Å3_per_atom": 21.05, "magnetic_order": "none", "dimensions_of_bonding": 3, "is_polar": false, "nearest_neighbours_Å": {"Ag–Al": 2.63, "Ca–Ag": 3.15}, "neighbours": {"Ca": "8 Ag at 3.15 to 3.38 Å and 3 Al (2 at 3.22 and 1 at 3.25 Å)", "Ag": "3 Al (1 at 2.63, 1 at 2.64 and 1 at 2.76 Å), 4 Ag (1 at 2.84, 1 at 2.99 and 2 at 3.32 Å) and 4 Ca at 3.15 to 3.38 Å", "Al": "6 Ag (2 at 2.63, 2 at 2.64 and 2 at 2.76 Å) and 3 Ca (2 at 3.22 and 1 at 3.25 Å)"}, "lowest_mixture_of_other_formulas": [{"formula": "Ca2Ag3Al", "space_group": "P6_3/mmc", "share_of_atoms": 0.5, "formation_energy_eV_per_atom": -0.317, "structure_is_from": "Alexandria"}, {"formula": "CaAg3Al2", "space_group": "Cmmm", "share_of_atoms": 0.5, "formation_energy_eV_per_atom": -0.275, "structure_is_by_analogy": true}], "energy_above_that_mixture_meV_per_atom": 6}, "structure": {"cell": {"a": 7.741, "b": 7.239, "c": 6.012}, "sites": [["Ca", "4c", 0.0281, 0.25, 0.1474], ["Ag", "8d", 0.1748, 0.054, 0.5847], ["Al", "4c", 0.3735, 0.25, 0.85]], "relaxed_in": "r²SCAN", "before_relaxation": {"source": "a calculated one from the Alexandria database", "space_group": "Pnma", "cell": {"a": 7.78, "b": 7.349, "c": 6}, "sites": [["Ca", "4c", 0.0282, 0.25, 0.1439], ["Ag", "8d", 0.1765, 0.0535, 0.5877], ["Al", "4c", 0.3757, 0.25, 0.8541]]}}, "notes_on_the_results": {"notes": ["Learned potentials relaxed some other structures of this formula and put them higher, and DFT didn't calculate them. The nearest is in space group Fm-3m, and is estimated to lie about 80 meV per atom higher.", "The relaxed crystal is itself among the listed phases, one from Alexandria.", "No lower state came from starting with parallel spins."]}, "run_times": {"relaxation_and_ground_state": ["The learned potential PET-MAD, first guess at the structure, which DFT may not use (16 atoms): 11 s on 4 vCPUs (AMD EPYC).", "r²SCAN single point (16 atoms, 36 k-points, spin-polarised): 3 s on one H100 GPU.", "r²SCAN single point, 3 runs (16 atoms): from 12 s (96 k-points, light settings) to 26 s (96 k-points, spin-polarised, light settings) on 4 vCPUs (Intel Xeon 6975P-C), summing to 62 s.", "r²SCAN single point (16 atoms, 96 k-points, spin-polarised, light settings): 15 s on 16 vCPUs (Intel Xeon).", "r²SCAN relaxation (16 atoms, 120 k-points, 5 steps): 36 s on 4 vCPUs (Intel Xeon 6975P-C).", "r²SCAN single point with band energies (16 atoms, 160 k-points, bands at 150 k-points): 31 s on 16 vCPUs (Intel Xeon).", "Together these used 20 vCPU-minutes and 3 s of an H100."]}}